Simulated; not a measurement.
{"property": "adsorption energy", "adsorbate": "HBr", "adsorbate_name": "hydrogen bromide", "adsorbate_formula": "HBr", "surface": "TiN(111), with a full layer of O in the places of the next N", "series": ["Adsorption of the hydrides of Ge, As, Se and Br on TiN(111), with a full layer of O in the places of the next N, changing the element", "Adsorption of the hydrogen halides on TiN(111), with a full layer of O in the places of the next N, changing the halogen", "Adsorption of HBr on TiN(111), changing how the surface is ended"], "definition": "The energy of the slab with one adsorbate, less those of the relaxed clean slab and the free adsorbate, so that a negative one means binding. It has no zero-point, thermal or spin–orbit term.", "method": "Plane-wave PAW DFT, with a dipole correction and Gaussian smearing of 0.2 eV, extrapolated to none. r²SCAN+rVV10 relaxed the slabs at a cutoff of 570 eV with a shifted 2×2 mesh, and their energies are single points with a shifted 3×3 mesh. rev-vdW-DF2 and vdW-DF2 each relaxed the lowest structure and its references again, with no search of its own (so a looser form may be lower in it) and with the slab scaled to its own lattice, at 510 eV (570 for vdW-DF2). The free adsorbate is in a box, at Γ with 0.01 eV of smearing. The DFT code's cutoffs are the middle of a smooth edge, and its single points have its search for lower electronic states. The slab's runs have no spin.", "slab": "The slab was cut from the bulk crystal, with 7 atomic layers, of which 4 are Ti. The lowest 3 are held at the bulk's places. A held layer of O covers its back. Its cell has 48 Ti, 36 N and 24 O, and one adsorbate on one side, which is 1.08 per nm².", "search": "The learned potential PET-MAD with D3 and another learned potential proposed poses from 208 starts and 24 further moves. DFT took a few steps in 10 trials, and went on to relax 4. The search was for the whole molecule, and didn't look for its reactions, whose products may lie much lower. Starts were put in contact, so a barrier may lie between the gas and a structure here.", "known_errors": "This sort of face wasn't checked against measurements. On others r²SCAN+rVV10 mostly bound small adsorbates too strongly, with mean errors of 23% for atoms, radicals and CO on bare metals, 31% for other molecules there and 41% on bare conducting compounds. Against the RPA on its own structures, on Cu, Ru, Mo and TiN, r²SCAN+rVV10 bound molecules more strongly by 0.42 eV on average (44%, in 38 cases), and atoms and radicals by 0.45 eV (12%, in 17). rev-vdW-DF2 did so by 21% and 13%. In 70 random cases, two searches that were at least as thorough as this one differed by over 0.05 eV in five (by up to 1.2 eV, or about 50%), and in a sixth only one of them found a minimum with the molecule whole. So a lower structure is missed in a few per cent or more. In 25 cases, 1.3 to 2 times the area moved the energy by 0.02 eV on average (1%), and 0.19 at most. On ten metallic faces two more held layers moved CO's and O's energies by 0.06 eV on average (2%), and by 0.13 at most.", "notes": ["The full, ordered layer is an idealised ending."], "adsorption_energy_eV": {"r²SCAN+rVV10": -0.2, "rev-vdW-DF2": -0.17, "vdW-DF2": -0.21}, "agreement": "The 3 functionals agree on the sign. They span 0.04 eV, or 20% of r²SCAN+rVV10's value.", "in_r²SCAN+rVV10": {"geometry": {"about": "A bond here is a distance within 0.4 Å of the sum of two covalent radii, or 0.3 Å with H.", "binding": "No atom of it is within bonding distance of the surface. It donates 1 hydrogen bond.", "hydrogen_bonds_ang": [{"adsorbate Br–H···O": 2.05}], "height_of_its_lowest_Br_over_the_outermost_O_ang": 3.16, "its_most_changed_bonds_free_and_adsorbed_ang": {"Br–H": [[1.418, 1.427]]}, "largest_move_in_the_slab_but_for_H_ang": {"Ti": 0.02}, "shortest_distance_to_its_periodic_images_ang": 9.63}, "parts_of_the_energy_eV": {"straining_the_slab": 0.01, "straining_the_adsorbate": 0.0, "joining_the_two_in_those_shapes": -0.21}, "rVV10's_term_within_the_whole_eV": -0.12, "bader_charges_e": {"net_on_the_adsorbate's_atoms": 0.0, "at_its_closest_bonds_before_and_after": {"adsorbate H": [0.13, 0.17], "surface O (which had bonds to 3 Ti)": [-1.19, -1.22]}}, "dipole_of_the_free_adsorbate_debye": 0.83, "work_function_clean_and_covered_eV": [5.64, 6.01], "d_band_centre_of_the_clean_site_from_the_fermi_level_eV": {"Ti": 0.69}, "vibrations": {"about": "Harmonic and unscaled. The slab is fixed. Modes against the surface are rough, and those under 100 cm⁻¹ aren't listed.", "free_per_cm": [2640], "adsorbed_per_cm": [2516, 278, 276], "change_of_zero_point_energy_on_adsorption_eV": 0.03}, "other_relaxed_structures": [{"binding": "No atom of it is within bonding distance of the surface, and it has no ordinary hydrogen bond.", "energy_from_the_same_zero_eV": -0.17}], "structure": {"about": "In Å, from the slab's nearest atom, with z along the outward normal.", "cell_ang": [[10.347, 0.0, 0.0], [-5.174, 8.961, 0.0], [0.0, 0.0, 26.0]], "adsorbate": ["Br 1.38 0.04 3.14", "H 0.59 0.01 1.96"], "nearest_atoms_of_the_slab": ["O 0.00 0.00 0.00", "O 2.59 1.49 -0.02", "O 2.59 -1.49 -0.02", "Ti 0.86 1.51 -0.96", "Ti 0.87 -1.49 -0.96", "O 0.00 2.99 -0.01", "O 0.00 -2.99 -0.01", "Ti -1.72 0.01 -0.94", "O -2.59 1.49 -0.01", "O -2.59 -1.49 -0.01"]}}, "as_the_other_functionals_relaxed_it": {"rev-vdW-DF2": {"lattice_longer_by_percent": 0.1, "distance_from_its_H_to_Ti_ang": 3.33}, "vdW-DF2": {"lattice_longer_by_percent": 2.5, "distance_from_its_H_to_Ti_ang": 3.49}}, "orbital_levels_from_the_vacuum_eV": {"about": "An empty level within 1.2 eV of the vacuum is left out.", "r²SCAN+rVV10": {"free_adsorbate": {"highest_filled": -7.74}}}, "runs_below": "They are those on the slab with its adsorbate, and any that ran out of memory. The references' had like inputs, and are left out with their warnings. The first steps were stopped after six on purpose, which the DFT code can call a failure.", "run_times": ["relaxations with a learned potential, and not DFT (110 atoms): 31 s on one shared H100.", "search for poses with the learned potential PET-MAD-S 1.6.0 and D3 (110 atoms): 746 s on 16 vCPUs (AMD EPYC).", "r²SCAN+rVV10 first steps from several poses in the DFT code, 3 runs (110 atoms): 393 to 770 s each on 8 vCPUs (AMD EPYC).", "r²SCAN+rVV10 relaxation (110 atoms): 261 s on 8 vCPUs (AMD EPYC).", "r²SCAN+rVV10 forces at displaced structures, for vibrations, in the DFT code (110 atoms): 962 s on 8 vCPUs (AMD EPYC).", "r²SCAN+rVV10 single point, 3 runs (110 atoms): 418 to 514 s each on 8 vCPUs (AMD EPYC).", "rev-vdW-DF2 relaxation (110 atoms): 237 s on 8 vCPUs (Intel Xeon).", "rev-vdW-DF2 single point (110 atoms): 119 s on 8 vCPUs (AMD EPYC).", "vdW-DF2 relaxation (110 atoms): 585 s on 8 vCPUs (Intel Xeon).", "vdW-DF2 single point (110 atoms): 123 s on 8 vCPUs (AMD EPYC)."]}